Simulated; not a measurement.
{"formula": "MnIrSb", "space_group": "F-43m", "property": "Bader charges", "method": {"name": "r²SCAN, with Bader's analysis of the density", "program": "our DFT code", "known_error": "In our tests on over 100 crystals, our DFT code's and VASP's mean charges of an element differed by 0.01 e in the median, and by about 0.3 e at most, in perchlorates, where our DFT code's match a calculation with all the electrons."}, "notes": ["A Bader charge is not an oxidation state: in a salt it's usually smaller, and in an alloy it also counts how the atoms share the space.", "Our own script averages the atoms' charges, and gives any maximum of the density on a bond between two like atoms of a non-metal or metalloid to those atoms.", "Electrons between the atoms, as in an electride, count as an atom's unless the density has a maximum there.", "The values leave out spin–orbit coupling.", "The remaining notes are on the crystal's structure and ground state.", "r²SCAN can give a metal moments that are too large, or that the real one lacks, and can choose the wrong order.", "r²SCAN's large moments on Mn made several metals' volumes over 5% too large in our tests."], "caution": "The crystal's structure or ground state is in some doubt; see the notes after the results.", "values": {"mean_charges_e": {"Mn": 0.91, "Ir": -1.33, "Sb": 0.42}, "mean_basin_volumes_Å3": {"Mn": 12.3, "Ir": 23.3, "Sb": 21.5}}, "structure": {"cell": {"a": 6.114}, "sites": [["Mn", "4a", 0, 0, 0], ["Ir", "4c", 0.25, 0.25, 0.25], ["Sb", "4b", 0.5, 0.5, 0.5]], "relaxed_in": "r²SCAN", "starting_structure": "a calculated one from the Materials Project"}, "ground_state": {"method": "r²SCAN", "program": "our DFT code", "energy_above_hull_meV_per_atom": 38, "magnetic_order": "ferromagnetic", "kind_of_order_is_decided_in_this_method": false}, "notes_on_the_results": {"notes": ["The remaining notes are on the crystal's structure and ground state.", "The magnetic order is undecided, since the lowest states are too close to rank with confidence.", "A non-collinear magnetic order, of which none was calculated, is likely to be lower."]}, "run_times": {"this_property": ["Our DFT code, r²SCAN single point with Bader charges (3 atoms, 16×16×16 k-mesh, spin-polarised): 25 s on 4 vCPUs (AMD EPYC)."]}}